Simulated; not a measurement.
{"formula": "VPd9In2", "space_group": "P4/mmm", "property": "magnetocrystalline anisotropy and orbital moments", "method": {"name": "r²SCAN with spin–orbit coupling, in the projected form, by second variation, summed by tetrahedra", "program": "dft", "known_error": "On 20 ferromagnetic metals in our tests, given their measured structures and orders, it had the measured easy direction for 16 and the anisotropy constant within a factor of two for 10, but another order can reverse its sign. r²SCAN has no unique form for spins that can tilt. On 60 random magnets with small cells, in the DFT code but with smearing, older PAW data and coarser k-meshes, the spin–orbit part in its multicollinear form, which we trust less, differed from the projected form's by a median of 21%, and had the other sign for 6. In the projected form, second variation came within 10% of self-consistent runs for 56 of the 58 of those that had both."}, "notes": ["In the calculated order, spins are opposed in all of the V–V pairs at 3.94 Å and in none at 5.57 Å. The real crystal's pattern can be another.", "The anisotropy is for 0 K, and includes the dipolar energy. We haven't tested the orbital moments against measurements.", "The remaining notes are on the crystal's structure and ground state.", "r²SCAN can give a metal moments that are too large, or that the real one lacks, and can choose the wrong order."], "values": {"anisotropy_constant_MJ_per_m3": -0.18, "anisotropy_energy_meV_per_magnetic_atom": -0.2, "easy_plane_at_right_angles_to": "c", "direction_is_clear_of_the_k_point_error": true, "orbital_moments_μB": {"spins along c": {"V": 0.015}, "spins along a": {"V": 0.014}}}, "structure": {"cell": {"a": 3.94, "c": 11.959}, "sites": [["V", "1a", 0, 0, 0], ["Pd", "1c", 0.5, 0.5, 0], ["Pd", "2e", 0, 0.5, 0.5], ["Pd", "2h", 0.5, 0.5, 0.3275], ["Pd", "4i", 0, 0.5, 0.156], ["In", "2g", 0, 0, 0.3316]], "relaxed_in": "r²SCAN", "starting_structure": "a calculated one from the Alexandria database"}, "ground_state": {"method": "r²SCAN", "program": "dft", "energy_above_hull_meV_per_atom": 8, "magnetic_order": "antiferromagnetic"}, "notes_on_the_results": {"notes": ["Spin–orbit coupling is added to the collinear state by second variation. In r²SCAN the spin moments within atomic spheres are V ±1.40 μB.", "The spins lie in the plane at right angles to c. Along c they cost 0.204 meV per magnetic atom more, so K = −0.176 MJ/m³, to within about 0.021 from the k-points and how they are summed.", "In meV per magnetic atom, the energy along a less that along c is made of −0.176 from spin–orbit coupling in second variation with smearing, −0.032 from removing the smearing and +0.004 from the dipolar fields between the atoms (without a sample's shape). Half the change in each element's spin–orbit energy is V +0.053, Pd −0.246, In −0.007. That splits what two elements cause together equally between them, and would add up to the first part if second order were exact.", "Orbital moments are means over a site's atoms, projected on orthogonalised (Löwdin) atomic orbitals, in second variation, and positive where parallel to the atom's spin.", "The dipolar part is summed over the spin density of the run without spin–orbit coupling. It leaves out each atom's field on itself, taking an atom to be all the points that lie nearest to it. With touching spheres as the atoms, it would be +0.003 meV per magnetic atom, in place of +0.004.", "In its projected form, r²SCAN sees the spin density only along the direction that is being tested, so a tilt of the spins away from that direction has no exchange field.", "The finest k-mesh has 1,176 points. The directions' energies are summed on it by tetrahedra, which have no smearing but converge more slowly with the k-mesh. The density, the spin and orbital moments and the elements' shares have a Gaussian smearing of 0.1 eV. The PAW data and the cutoff, of 429 eV, are the defaults of the DFT code."]}, "run_times": {"this_property": ["r²SCAN single point (24 atoms, 147 k-points, spin-polarised): 30 s on 8 vCPUs (Intel Xeon).", "NumPy and SciPy, dipolar sum over the spin density: 8 s on 8 vCPUs (Intel Xeon).", "r²SCAN single point with force-theorem magnetic anisotropy, continued from the converged state (24 atoms, 147 k-points, 1,176-point k-mesh for the non-self-consistent bands, spin-polarised): 4.8 min on 8 vCPUs (Intel Xeon).", "Together these used 44 vCPU-minutes."]}}